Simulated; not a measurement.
{"formula": "CuHg2BS4", "space_group": "I-4", "property": "point defect", "of": {"defect": "B vacancy"}, "method": {"name": "r²SCAN supercell at one k-point, searched from several starting structures in PBEsol, corrected for its size, and set against HSE06's band edges", "program": "VASP 6.6.1, with our DFT code for the band edges and the permittivity, and pydefect 0.10.1 for the correction"}, "notes": ["Charges from +3 to −3 were calculated, in a supercell of 48 atoms whose images lie 10.1 Å apart. There, at one mean-value k-point, away from Γ, VASP relaxed 38 defect structures with PBEsol, and then, with r²SCAN, the best at each charge that the defect held. A relaxation stops, often at its first step in the second functional, once it is predicted to gain under 4 meV more in the first or 8 meV in the second, and that gain is counted. One that runs out of steps may have up to 50 meV left. The size correction (after Kumagai and Oba) uses a static permittivity of 17.2 to 19.8 by axis, from our DFT code's perturbation theory with r²SCAN. That functional gives this crystal a direct gap of only 0.44 eV, so the permittivity is a rough one, from a coarse k-mesh that avoids the points of high symmetry.", "At a charge of −1 or above, the vacancy's holes can bond the anions around it in many ways. So further starting structures brought those anions together, or moved one towards the empty site. The most promising new structures, if any, were also relaxed in r²SCAN, and count where it finds them clearly lower. A still lower one isn't ruled out.", "Only the nearest neighbours are listed, so longer bonds may be left out.", "The remaining notes are on the crystal's structure and ground state.", "r²SCAN puts Cu's and Ag's filled d levels too high, so such a compound's gap is typically 0.6 to 1.1 eV too narrow, and can close."], "caution": "Some of these results are doubtful; see the notes after them.", "values": {"host_band_gap_eV": 1.25, "stable_charges": null, "transition_levels": [{"charges": "+3/+1", "above_valence_band_eV": null, "below_conduction_band_eV": null}, {"charges": "+1/0", "above_valence_band_eV": null, "below_conduction_band_eV": null}, {"charges": "0/-1", "above_valence_band_eV": null, "below_conduction_band_eV": null}, {"charges": "-1/-3", "above_valence_band_eV": null, "below_conduction_band_eV": null}], "formation_energy_with_fermi_level_at_valence_band_top_eV": {"+3": 1.75, "+1": 1.76, "0": null, "-1": 2.84, "-3": 4.65}, "formation_energy_with_fermi_level_in_mid_gap_eV": null, "growth_for_these_energies": {"favours_the_defect": "most", "chemical_potentials_from_elements_at_0_K_eV": {"B": -0.71}, "in_equilibrium_with": ["the phases into which the crystal would decompose, in its place", "solid CuBS₂ from the Materials Project", "solid B₂S₃ from our own calculations", "solid Cu₃BS₄ from Alexandria"]}, "opposite_growth": {"chemical_potentials_from_elements_at_0_K_eV": {"B": -0.53}, "in_equilibrium_with": ["the phases into which the crystal would decompose, in its place", "elemental Hg", "solid HgS from the Materials Project", "solid B₂S₃ from our own calculations"], "adds_to_formation_energy_eV": 0.18}, "unpaired_electrons": {"+3": 0, "+1": 0, "0": 1, "-1": 0, "-3": 0}}, "structure": {"cell": {"a": 5.493, "c": 10.195}, "sites": [["Cu", "2a", 0, 0, 0], ["Hg", "2b", 0, 0, 0.5], ["Hg", "2c", 0, 0.5, 0.25], ["B", "2d", 0, 0.5, 0.75], ["S", "8g", 0.1786, 0.2794, 0.8638]], "relaxed_in": "r²SCAN", "starting_structure": "a calculated one from the Alexandria database"}, "ground_state": {"method": "r²SCAN", "program": "our DFT code", "energy_above_hull_meV_per_atom": 34, "magnetic_order": "none"}, "notes_on_the_results": {"notes": ["Aligned by the mean electrostatic potential, HSE06's valence-band top lies 0.59 eV below r²SCAN's, and its conduction-band bottom 0.21 eV above r²SCAN's, whose gap is 0.45 eV with the supercell's settings. These values leave out spin–orbit coupling, which hardly changes the ground state's gap. Unless it is said below, a deep level stays put while those edges move, so its depth changes by that edge's shift.", "At a charge of −3, its 4 nearest S (at first 1.94 Å away) move about 0.1 Å outwards. At a charge of −1, its 4 nearest S (at first 1.94 Å away) move by up to 0.2 Å outwards and 0.2 Å inwards, and two S have formed a bond of 2.15 Å. At a charge of 0, with one unpaired electron and 67% of the atoms' spin on four Cu and four S, its 4 nearest S (at first 1.94 Å away) move by up to 0.1 Å outwards and 0.2 Å inwards, and two S have formed a bond of 2.10 Å. At a charge of +1, its 4 nearest S (at first 1.94 Å away) move about 0.15 Å inwards, and 4 atoms have between them formed 2 S–S bonds of 2.13 Å. At a charge of +3, one S atom nearby moves 2.0 Å, into the empty site, and then has 2 S at 2.05 to 2.08 Å, and 4 atoms have between them formed 3 S–S bonds of 2.05 to 2.08 Å.", "These energies put the crystal 34 meV per atom above its competing phases of other formulas, so it is taken as level with them, which narrows the chemical potentials' range or fixes them.", "At a charge of −2 the defect can capture an electron from the conduction-band bottom, which frees 0.70 eV. Its luminescence isn't settled, since its level (−2/−3) turns on whether one of its orbitals moves with a band edge, which is in doubt, so these numbers are only for information. The atoms then move, by 3.0 amu^½ Å in mass-weighted distance, and give 0.18 eV to phonons, so the emission peaks at 0.52 eV. Of that relaxation, 0.13 eV is the correction for the cell's size, mostly for the ions' polarisation beyond it. The motion and its forces are only those within the cell. They relax too little within the cell for the phonons' energy to be told from noise, but by a classical estimate the band is 0.23 eV wide at half its height at 300 K. As it came, that energy is 26 meV, for a Huang–Rhys factor of 6.8, which is only for information. The two states' parabolas cross 0.37 eV up, which is the classical barrier to capture without light. Any error in HSE06's gap passes into these energies. This capture is at the level (−2/−3), 0.56 eV above the valence-band top and 0.70 eV below the conduction-band bottom. That isn't among the levels above, since the state at a charge of −2 seems to miss being stable by 0.35 eV (which isn't settled) where it comes nearest. In that state, with one unpaired electron and 61% of the atoms' spin on four Cu and three S, its 4 nearest S (at first 1.94 Å away) move about 0.1 Å outwards.", "This method gives each carrier all of its band edge's move from r²SCAN to HSE06, or none of it, though a carrier may really take a part. Carriers that several atoms near the defect share are given none, which may leave the calculated state too low at a charge of 0. Carriers in a wide orbital are given all of it, which raises the calculated state by 0.6 eV at a charge of +2 and 0.6 eV at −2, and may be too much. So the energy at a charge of +2, 0 or −2 turns on that, and isn't settled. That leaves the list of stable charges and the levels (+3/+1), (+1/0), (0/−1) and (−1/−3) unsettled.", "These numbers aren't settled, and are only for information. The charges that came out stable are +3, +1, 0, −1 and −3. With the Fermi level at the valence-band top, the formation energy came out at 1.99 eV at a charge of +2, 2.13 eV at 0 and 4.09 eV at −2. Counted from the valence-band top, the runs put the level (+3/+1) at 0.01 eV, the level (+1/0) at 0.36 eV, the level (0/−1) at 0.72 eV and the level (−1/−3) at 0.90 eV. In mid-gap the formation energy came out at 2.13 eV."], "on_the_method": {"known_error": "This sort of defect wasn't checked systematically, but donors' levels deeper than 0.1 eV were 0.4 eV from measured ones on average, and anion vacancies' 0.6 eV; formation energies were 0.5 eV off for Schottky and Frenkel pairs, nearly all in halides, and a like calculation of neutral oxygen vacancies was 0.8 eV off."}}, "run_times": {"this_property": ["Our DFT code, HSE06 single point with band energies (8 atoms, 5×5×5 k-mesh, bands at 2 k-points): 1.9 min on 16 vCPUs (Intel Xeon).", "Our DFT code, r²SCAN single point with band energies (8 atoms, 128 k-points, bands at 4 k-points): 4 s on 4 vCPUs (AMD EPYC 9R45).", "Our DFT code, r²SCAN DFPT permittivity and Born charges with their ground state (8 atoms, 4×4×4 k-mesh): 3.5 min on 4 vCPUs (AMD EPYC 9R14).", "Our DFT code, r²SCAN DFPT Γ-point phonons with their ground state (8 atoms, 4×4×4 k-mesh): 15 min on 4 vCPUs (AMD EPYC 9R45).", "pydefect, finite-size charge corrections, 46 runs: 2 to 3 s each on 4 vCPUs, summing to 1.7 min.", "Its runs, timed or not, include those on the perfect crystal, and any on an element, but not those behind its hull of competing phases."]}}